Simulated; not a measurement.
{"title": "Zr dissolved in Ta₂N", "series": ["Guests in Ta₂N, on the Ta site", "Zr in conducting nitrides, on a metal's site"], "method": "Plane-wave PAW DFT in our DFT code, in a neutral periodic cell of the ideal crystal, of fixed size, at 0 K, with no zero-point energy or spin–orbit coupling. The learned potentials PET-MAD-S 1.6 and PET-OMat-S 1.0 proposed starting structures, and give none of the values. r²SCAN relaxed them with quicker settings: a 2×2×2 k-mesh, a smearing of 0.2 eV, coarser grids, larger cores for a host's late metals, and plane waves that fade out around 390 eV. r²SCAN's energies are single points at those structures, on a 6×6×6 mesh (interpolated from a coarser one) with that cutoff at 510 eV and a search for lower electronic and magnetic states, and are extrapolated from a smearing of 0.1 eV to none. PBEsol, RPBE and optB86b-vdW gave single points on the coarse mesh, with spin only where r²SCAN has moments and with those structures stretched to each one's own lattice, and take r²SCAN's correction for the mesh. Tantalum has 13 valence electrons.", "definitions": "A solution energy is that of putting one guest atom in the crystal, and is positive where that costs energy. The guest comes from hexagonal close-packed Zr. A removed host atom goes to a reservoir at either of two limits. Each is where the host meets that pure element (body-centred cubic Ta; N₂ gas) or, if that comes first, where the other element's vacancies cost nothing. Each method has its own limits, which are named as in r²SCAN. These are outer bounds, which ignore antisites, the host's other compounds and any that the guest would form. A relaxation volume is by how much the defect would swell the crystal at a fixed shape (which the bulk modulus also assumes), from the cell's pressure. The strain energy is roughly what that swelling would take off the solution energy, and hasn't been taken off. A route's highest saddle includes the making of any vacancy, and so is its activation energy in equilibrium, along its easiest direction. Routes and sites that aren't listed aren't compared, and may be lower.", "known_errors": "These solution energies haven't been checked against measurements. In compounds, activation energies were on average 51% off the measured ones, and 9 of 10 were too high. That misses our mark for the values. In tests, a final mesh 1.6 times as dense moved 9 solution energies by 0.03 eV on average (0.9% of their size, and 0.06 eV at most). Cells of twice the size moved 15 solution energies by 0.05 eV on average (1.4% of their size, and 0.19 eV at most). VASP in our DFT code's place moved 9 solution energies by 0.01 eV on average (0.3% of their size, and 0.03 eV at most).", "host": {"name": "Ta₂N", "structure": "ε-Fe₂N type, a hexagonal metal with half its octahedral holes filled", "space_group": "P-31m (162)", "r²SCAN lattice constants, Å": [5.29, 5.29, 4.931], "r²SCAN bulk modulus, GPa": 298, "supercell": "108 sites, at least 11.67 Å from their images", "formation energy, eV per atom": {"r²SCAN": -1.03, "PBEsol": -1.06, "RPBE": -0.78, "optB86b-vdW": -1.03}, "r²SCAN mean Bader charges, e": {"Ta": 0.93, "N": -1.86}, "r²SCAN chemical potentials, in eV from the pure elements'": {"Ta-rich": {"Ta": 0.0, "N": -3.09}, "N-rich": {"Ta": -1.54, "N": 0.0}}}, "sites": {"on the Ta site": {"solution energy, eV": {"against pure Ta": {"r²SCAN": -0.62, "PBEsol": -0.59, "RPBE": -0.6, "optB86b-vdW": -0.63}, "Ta-rich": {"r²SCAN": -0.62, "PBEsol": -0.59, "RPBE": -0.6, "optB86b-vdW": -0.63}, "N-rich": {"r²SCAN": -2.16, "PBEsol": -2.18, "RPBE": -1.77, "optB86b-vdW": -2.17}}, "agreement": "r²SCAN, PBEsol, RPBE and optB86b-vdW put its value against pure Ta from -0.63 to -0.59 eV, a spread of 6% of r²SCAN's value.", "in r²SCAN": {"guest's nearest atoms' distances, Å": {"N": [2.2, 2.21, 2.21]}, "guest's Bader charge, e": 1.46, "guest's Bader volume, Å³": 12.9, "guest's moment, μB": 0.0, "relaxation volume, Å³": 3.2, "those distances in the perfect crystal, Å": {"N": [2.14, 2.16, 2.16]}, "guest's distance from the site, Å": 0.02, "largest move of a host atom, Å": 0.06, "strain energy of the fixed cell, eV": 0.01, "atoms around the guest (x y z from it, Å)": "N 1.82 0.00 1.25; N -0.89 1.56 -1.28; N -0.89 -1.56 -1.28; Ta 0.91 -1.53 2.44; Ta 0.91 1.53 2.44; Ta -1.78 0.00 2.45; Ta -1.76 0.00 -2.50; Ta -2.65 1.54 0.00; Ta -2.65 -1.54 0.00; Ta 0.01 3.08 -0.03; Ta 0.01 -3.08 -0.03; Ta 2.67 -1.54 0.01; Ta 2.67 1.54 0.01; Ta 0.89 1.55 -2.53; Ta 0.89 -1.55 -2.53"}}}, "compared": {"Ta-rich": {"each route's highest saddle over the guest on its lowest site, eV": {"by Ta vacancies": {"r²SCAN": 6.17, "PBEsol": 6.39, "RPBE": 5.67, "optB86b-vdW": 6.17}}}, "N-rich": {"each route's highest saddle over the guest on its lowest site, eV": {"by Ta vacancies": {"r²SCAN": 4.63, "PBEsol": 4.81, "RPBE": 4.49, "optB86b-vdW": 4.62}}}}, "run_times": ["r²SCAN relaxation of the perfect supercell, in our DFT code (108 atoms): 62 s on 16 vCPUs (AMD EPYC).", "r²SCAN single points at the full cutoff, on the fine mesh with a search for lower electronic states, and on the coarse mesh, in our DFT code (108 atoms): 356 s on 32 vCPUs (AMD EPYC).", "single points in PBEsol, RPBE, optB86b-vdW, in our DFT code (108 atoms): 112 s on 8 vCPUs (AMD EPYC).", "relaxations of a reference crystal or molecule in each functional, in our DFT code, 8 runs (1 to 9 atoms): 5 to 60 s each on 8 vCPUs (AMD EPYC).", "a search for single sites' forms with the learned potential PET-OMat-S 1.0, which only proposes structures (108 atoms): 44 s on 4 vCPUs (Intel Xeon).", "r²SCAN relaxations of one site, in our DFT code (108 atoms): 98 s on 8 vCPUs (AMD EPYC 9755).", "r²SCAN single points at the full cutoff, on the fine mesh with a search for lower electronic states, and on the coarse mesh, in our DFT code (108 atoms): 45 s on one H100.", "single points in PBEsol, RPBE, optB86b-vdW, in our DFT code (108 atoms): 10 s on one H100."]}